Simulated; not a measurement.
{"formula": "Mg3FeO4", "space_group": "Fmmm", "property": "orbital make-up of the electronic states", "method": {"name": "r²SCAN+U (U = 2.5 eV on Fe), with Löwdin's projections of the states", "program": "our DFT code", "known_error": "In our tests on eleven compounds of Cr to Ni, VASP's U, which acts on other orbitals than our DFT code's, gave the d states 1 to 9 points more of the valence edge, in one made the lowest empty state another band's, and moved the d states' centre up by up to 0.4 eV and the anion's p down by up to 0.6 in the five where those were compared, while another choice of orbitals often changes a share by 10 to 60% of itself."}, "notes": ["Our DFT code projects the states on free atoms' orbitals, made orthogonal by Löwdin's method, and our own script averages over energy, so counts and shares are approximate.", "A shell's centre is the mean energy of the middle 80% of its filled states, over all its element's atoms, and its marks are the means around their 10% and 90% points. Its count includes its share of the bonds, so a formally empty shell has one too.", "What a shell has below the lowest energy that is counted, as in the 2s bands of N, O and F, is left out, so its count can be short.", "Energies are from the valence-band top, and states are counted down to −12 eV. A shell may have gaps between its marks, so its centre is a mean and needn't be a level. Weight in a distant band can pull a mark far out, and the centre too.", "The U lowers the filled states of the shell that it acts on and raises the empty ones, so these figures depend on its size.", "The shares of the highest filled and the lowest empty state are means over any states that are degenerate with them. Those within 0.3 eV can differ, since a flatter band nearby can outweigh that state.", "The rest of the states lies in shells that aren't named, such as most elements' outer s, or in no orbital, as between the atoms. At the lowest empty state it is so large that the named shells are a poor description. Most metals' empty p shells aren't projected on, so their neighbours' counts and shares take in part of that weight.", "The remaining notes are on the crystal's structure and ground state.", "In our tests on oxides, the gap in r²SCAN with a U missed measured ones by 0.5 eV on average, and was about as often too wide as too narrow.", "r²SCAN+U can choose the wrong magnetic order, or give one to a crystal that really has none.", "With a U, an order of the d orbitals can distort a crystal far more than it really does."], "caution": "The crystal's structure or ground state is in some doubt; see the notes after the results.", "values": {"filled_shells": {"Fe 3d": {"electrons_per_atom": 6.2, "centre_eV": -3.52, "lower_mark_eV": -6.3, "upper_mark_eV": -0.4}, "O 2p": {"electrons_per_atom": 5.5, "centre_eV": -4.13, "lower_mark_eV": -6.2, "upper_mark_eV": -2.4}}, "shares_within_0.3_eV_of_the_valence_band_top_percent": {"Fe 3d": 86, "O 2p": 12, "the rest": 1}, "shares_within_0.3_eV_of_the_conduction_band_bottom_percent": {"Fe 3d": 91, "O 2p": 5, "the rest": 4}, "shares_of_the_highest_filled_state_percent": {"Fe 3d": 82, "O 2p": 17, "the rest": 1}, "shares_of_the_lowest_empty_state_percent": {"Fe 3d": 11, "O 2p": 1, "the rest": 88}}, "structure": {"cell": {"a": 5.96, "b": 6.007, "c": 8.554}, "sites": [["Mg", "4a", 0, 0, 0], ["Mg", "8f", 0.25, 0.25, 0.25], ["Fe", "4b", 0, 0, 0.5], ["O", "8e", 0.25, 0.25, 0], ["O", "8i", 0, 0, 0.2418]], "relaxed_in": "r²SCAN+U (U = 2.5 eV on Fe)", "starting_structure": "a calculated one from the Alexandria database"}, "ground_state": {"method": "r²SCAN+U", "program": "our DFT code", "energy_above_hull_meV_per_atom": 14, "magnetic_order": "antiferromagnetic"}, "notes_on_the_results": {"notes": ["The remaining notes are on the crystal's structure and ground state.", "The crystal's structure is within 0.1 Å of space group I4/mmm.", "The crystal's relaxation began in space group I4/mmm with 8 atoms in the primitive cell, and didn't keep that symmetry.", "The lowest calculated mixture of competing phases rests on the fitted energy of Fe, with which that metal's compounds are usually off by 0.1 eV for each of its atoms, and seldom by over 0.3. Alloys and other metal-rich compounds of Fe are left out in r²SCAN+U, and one of them might lower the mixture.", "The electrons with a U may settle in several states, and this is the lowest that a search found in this cell."]}, "run_times": {"this_property": ["Our DFT code, r²SCAN+U single point with density of states (16 atoms, 5×5×5 k-mesh, 1,210-point k-mesh for the density of states, spin-polarised): 46 s on 16 vCPUs (Intel Xeon)."]}}